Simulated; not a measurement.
{"formula": "La3Se4", "space_group": "I-43d", "property": "sound speeds, the Debye temperature, and rough estimates of the thermal conductivity", "method": {"name": "Christoffel's equation for sound, starting from the crystal as relaxed in revPBE+D3", "program": "dft", "run_in": "revPBE+D3", "by_quantity": ["Debye temperature, longitudinal speed of sound, transverse speed of sound: revPBE+D3, from the elastic constants"], "in_general": "The elastic constants, from strained cells in the ground state's own method, give the speeds and the Debye temperature. Cahill's model gives the conductivity of a glass, and Slack's formula a rough one for the crystal, with no scattering calculated and the anharmonicity guessed from Poisson's ratio. In our test on 51 measured crystals, with r²SCAN's elastic constants, Slack's was typically off by a factor of 2.6, either way. The ground state's own program gives the stresses. Our own scripts fit the elastic constants to them, and apply the published formulas."}, "values": {"longitudinal_sound_speed_of_a_polycrystal_in_km/s": 4.14, "shear_sound_speed_of_a_polycrystal_in_km/s": 2.22, "Debye_mean_of_the_sound_speeds_in_km/s": 2.48, "highest_sound_speed_in_any_direction_in_km/s": 4.25, "lowest_sound_speed_in_any_direction_in_km/s": 2.12, "acoustic_impedance_of_a_polycrystal_in_MRayl": 28.2, "Debye_temperature_from_the_elastic_constants_in_K": 251, "least_lattice_thermal_conductivity_at_300_K_by_Cahill's_model_in_W/(m_K)": 0.52, "lattice_thermal_conductivity_at_300_K_by_Slack's_formula_in_W/(m_K)": null}, "structure": {"cell": {"a": 8.938}, "sites": [["La", "12a", 0.375, 0, 0.25], ["Se", "16c", 0.0762, 0.0762, 0.0762]], "relaxed_in": "revPBE+D3", "starting_structure": "a measured one from the Crystallography Open Database"}, "notes_on_the_results": {"notes": ["Sound, from the elastic constants by the DFT code's revPBE+D3: in a polycrystal 4.14 km/s lengthwise and 2.22 in shear, from a bulk modulus of 71.8 GPa, a shear modulus of 33.7 GPa and a density of 6.82 g/cm³. Its acoustic impedance is 28.2 MRayl.", "The three waves' speeds in km/s are 4.25, 2.12 and 2.12 along a. Over all directions they range from 2.12 to 4.25.", "Debye temperature: 251 K, from a mean speed of 2.48 km/s, which is over the single crystal's directions and weights the slowest waves most.", "Cahill's model gives 0.52 W/(m K) at 300 K for the conductivity that its lattice would have as a glass, which is roughly the least that it could have.", "In revPBE+D3 it is a metal, whose electrons carry and scatter heat, so Slack's estimate is left out."]}, "run_times": {"this_calculation": ["revPBE+D3 relaxation in a fixed cell for the elastic constants, 2 runs (14 atoms, 9×9×9 k-mesh): 2.2 min (5 steps) and 2.6 min (6 steps) on 16 vCPUs (AMD EPYC)."]}}